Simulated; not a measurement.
{"formula": "TaMn2", "space_group": "Fd-3m", "property": "altermagnetism and spin splitting", "method": {"name": "r²SCAN", "program": "dft", "known_error": "Its classing of a given order agreed with a second analysis for all 137 antiferromagnets in our tests, so it is as sure as the calculated order and structure."}, "notes": ["The values leave out spin–orbit coupling.", "The remaining notes are on the crystal's structure and ground state.", "r²SCAN can give a metal moments that are too large, or that the real one lacks, and can choose the wrong order."], "caution": "The crystal's structure or ground state is in some doubt; see the notes after the results.", "structure": {"origin_choice": 2, "cell": {"a": 6.915}, "sites": [["Ta", "8a", 0.125, 0.125, 0.125], ["Mn", "16d", 0.5, 0.5, 0.5]], "relaxed_in": "r²SCAN", "starting_structure": "a calculated one from the Open Quantum Materials Database"}, "values": {"is_altermagnet": false, "largest_spin_moment_within_a_sphere_μB": 2.27, "best_other_order_less_best_altermagnet_meV_per_magnetic_atom": -15}, "ground_state": {"method": "r²SCAN", "program": "dft", "energy_above_hull_meV_per_atom": 42, "magnetic_order": "antiferromagnetic"}, "notes_on_the_results": {"notes": ["In the calculated order, spins are opposed in 1/3 of the Mn–Mn pairs at 2.44 Å. The real crystal's pattern can be another.", "It isn't an altermagnet, since a translation takes one spin's atoms to the other's, which makes the two spins' bands the same at every k-point. Of the orders that were searched, the best altermagnet lies 15 meV per Mn higher. That compares the best order of each sort on the structure and k-points of the search's rougher runs, and so leaves out what each gains by relaxing.", "The remaining notes are on the crystal's structure and ground state.", "The crystal lies 42 meV per atom above another structure of this formula, one from the Materials Project in space group P6_3/mmc.", "In its magnetic order, a distortion strains the crystal by up to 1.2% and shifts atoms by up to 0.04 Å, which is averaged out in the structure that is given."]}}